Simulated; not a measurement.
{"formula": "Zn5Al7", "space_group": "Pmm2", "property": "plasma frequency and Fermi velocity", "method": {"name": "r²SCAN", "program": "The DFT code and BoltzTraP2 26.3.1", "known_error": "In our tests on 28 metals, its plasma frequencies missed the measured ones by 13% in the median and were mostly too high, most of all in the magnets Fe and FeSn, at 1.7 and 2.6 times the measured."}, "notes": ["BoltzTraP2 interpolated the bands from 3456 irreducible k-points. The sums over the Fermi surface are at 300 K, without spin–orbit coupling. The plasma frequency is Drude's, unscreened. All electrons are taken to have one mean free path λ, which isn't calculated. Correlations that make electrons heavier are left out."], "structure": {"cell": {"a": 2.803, "b": 11.828, "c": 5.579}, "sites": [["Zn", "1a", 0, 0, 0], ["Zn", "2g", 0, 0.3333, 0.4849], ["Zn", "2h", 0.5, 0.1655, 0.7434], ["Al", "1a", 0, 0, 0.5035], ["Al", "1d", 0.5, 0.5, 0.2305], ["Al", "1d", 0.5, 0.5, 0.7302], ["Al", "2g", 0, 0.3307, 0.982], ["Al", "2h", 0.5, 0.1661, 0.2453]], "relaxed_in": "r²SCAN", "starting_structure": "a calculated one from the Alexandria database"}, "values": {"plasma_frequency_eV": 9.22, "rms_fermi_velocity_1e5_m_per_s": 12.5, "resistivity_times_mean_free_path_1e-16_ohm_m2": 7.84, "lowest_plasma_frequency_eV": 8.66, "highest_plasma_frequency_eV": 9.69, "resistivity_times_mean_free_path_along_best_axis_1e-16_ohm_m2": 7.34, "resistivity_times_mean_free_path_along_worst_axis_1e-16_ohm_m2": 8.42}, "ground_state": {"method": "r²SCAN", "program": "dft", "energy_above_hull_meV_per_atom": 36, "magnetic_order": "none"}, "notes_on_the_results": {"notes": ["The plasma frequency is 9.69 eV along c, 9.28 along b and 8.66 along a, with a root mean square of 9.22. On their own k-mesh, these sums have 0.32 states per eV and atom at the Fermi level.", "The resistivity times λ is 7.34 × 10⁻¹⁶ Ω m² along c, 7.83 along b and 8.42 along a, with a harmonic mean of 7.84."]}, "run_times": {"this_property": ["r²SCAN single point with band energies, 13 runs (12 atoms, 252 k-points): from 10 s (bands at 84 k-points) to 30 s (bands at 864 k-points) on 16 vCPUs (AMD EPYC), summing to 4.2 min.", "BoltzTraP2, band interpolation and Boltzmann transport, 4 runs (12 atoms): from 16 s (10 bands, 84 irreducible k-points) to 35 s (12 bands, 1,296 irreducible k-points) on 4 vCPUs (AMD EPYC), summing to 92 s.", "BoltzTraP2, band interpolation and Boltzmann transport (12 atoms, 12 bands, 3,456 irreducible k-points): 55 s on 32 vCPUs (Intel Xeon).", "Together these used 1.7 vCPU-hours."]}}